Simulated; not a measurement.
{"formula": "PrNi2In", "space_group": "Pmma", "property": "surface energy and work function", "of": {"face": "(1 0 0)", "termination": "half a plane of Ni, with PrNiIn at 1.30 Å beneath it as cut"}, "method": {"name": "r²SCAN on a slab", "program": "our DFT code", "known_error": "In our r²SCAN tests, work functions were 0.2 eV too low on average and up to 0.7 (37 faces of 16 crystals), and five elements' mean surface energies within 21% of measurement; compounds' are untested."}, "notes": ["The slab has no spin, so any moment that Ni would take up at the face is left out.", "The surface stress is rough: in our test on one face of a metal, it went from 0.8 to 1.9 N/m with the mesh and the thickness.", "The cut leaves half of one plane on each side, and a face that ends in a whole plane can have very different values.", "The cut breaks 13.8 Ni–Ni (2.52 to 3.00 Å), 13.8 Pr–In (3.33 Å), 13.8 Pr–Ni (2.88 to 3.12 Å) and 3.4 Ni–In (2.74 Å) bonds per nm², for the two new faces together.", "The slab is bare and stoichiometric. A learned potential (PET-OMat) chose its cut and starting positions, from which r²SCAN relaxed it. A reconstruction may have been missed, and no other thickness was tried.", "The remaining notes are on the crystal's structure and ground state.", "Pr is calculated as trivalent, with its 4f electrons held in the core, so their moment and levels are left out. Its PAW file is pslibrary's, regenerated with an added f projector that was set by agreement with VASP."], "values": {"surface_energy_J_per_m2": 1.33, "work_function_eV": 3.64, "tensile_surface_stress_averaged_over_directions_N_per_m": 1.0, "outer_atoms_move_out_from_slab_middle_A": {"Ni": -0.45}}, "structure": {"cell": {"a": 5.208, "b": 4.062, "c": 7.152}, "sites": [["Pr", "2e", 0.25, 0, 0.2763], ["Ni", "2b", 0, 0.5, 0], ["Ni", "2e", 0.25, 0, 0.8964], ["In", "2f", 0.25, 0.5, 0.6637]], "relaxed_in": "r²SCAN", "starting_structure": "a calculated one from the Materials Project", "slab": {"atoms": 48, "thickness_A": 15.6, "surface_cell": {"a": 7.15, "b": 8.12, "gamma": 90.0}}}, "ground_state": {"method": "r²SCAN", "program": "our DFT code", "energy_above_hull_meV_per_atom": 0, "magnetic_order_without_4f_moments": "none"}, "notes_on_the_results": {"notes": ["Another cut of this face gives 1.34 J/m², as the mean of its two sides."]}, "run_times": {"this_property": ["The learned potential PET-OMat, first guess at the structure, which DFT may not use (8 atoms): 11 s on 4 vCPUs (AMD EPYC).", "The learned potential PET-OMat, screening and relaxations of candidate slabs, 3 runs (at most 112 atoms): from 49 s (1 face) to 3.1 min (13 faces) on 16 vCPUs (AMD EPYC), summing to 4.8 min.", "Our DFT code, r²SCAN relaxation in a fixed cell, 4 runs (cell with vacuum, 5 steps): from 18 s (16 atoms, 63 k-points) to 80 s (48 atoms, 30 k-points) on 16 vCPUs (AMD EPYC), summing to 3.5 min.", "Our DFT code, r²SCAN single point, 8 runs: from 17 s (8 atoms, 1,540 k-points) to 69 s (48 atoms, 56 k-points, cell with vacuum) on 16 vCPUs (AMD EPYC), summing to 4.8 min.", "Together these used 3.5 vCPU-hours.", "These runs were for 4 cuts of its faces together."]}}